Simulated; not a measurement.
{"formula": "La2Sc2Sn2O", "space_group": "I4/mmm", "property": "surface energy and work function", "of": {"face": "(1 0 1)", "termination": "half a plane of ScO, with La at 0.75 Å beneath it as cut"}, "method": {"name": "r²SCAN on a slab", "program": "dft", "known_error": "In our r²SCAN tests on four faces of Fe and Ni, work functions were 0.25 to 1.0 eV too low, and Fe's mean surface energy matched measurement; other magnets' are untested."}, "notes": ["The slab was started in the crystal's magnetic order, and no other was tried at the face.", "The surface stress is rough: in our test on one face of a metal, it went from 0.8 to 1.9 N/m with the mesh and the thickness.", "The cut leaves half of one plane on each side, and a face that ends in a whole plane can have very different values.", "The cut breaks 10.1 La–Sc (3.71 Å), 10.1 La–Sn (3.28 Å), 5.1 Sc–Sc (3.16 Å), 5.1 Sc–Sn (3.07 Å), 2.5 La–O (2.96 Å) and 2.5 Sc–O (2.24 Å) bonds per nm², for the two new faces together.", "The slab is bare and stoichiometric. A learned potential (PET-OMat) chose its cut and starting positions, from which r²SCAN relaxed it. A reconstruction may have been missed, and no other thickness was tried.", "The values leave out spin–orbit coupling.", "The remaining notes are on the crystal's structure and ground state.", "r²SCAN can give a metal moments that are too large, or that the real one lacks, and can choose the wrong order."], "values": {"surface_energy_J_per_m2": 1.19, "work_function_eV": 2.53, "tensile_surface_stress_averaged_over_directions_N_per_m": 1.1, "outer_atoms_move_out_from_slab_middle_A": {"Sc": -0.16, "O": -0.26}}, "structure": {"cell": {"a": 4.473, "c": 17.102}, "sites": [["La", "4e", 0, 0, 0.1729], ["Sc", "4c", 0, 0.5, 0], ["Sn", "4e", 0, 0, 0.3767], ["O", "2a", 0, 0, 0]], "relaxed_in": "r²SCAN", "starting_structure": "a calculated one from the Alexandria database", "slab": {"atoms": 42, "thickness_A": 13.0, "surface_cell": {"a": 4.47, "b": 17.68, "gamma": 90.0}}}, "ground_state": {"method": "r²SCAN", "program": "dft", "energy_above_hull_meV_per_atom": 0, "magnetic_order": "ferromagnetic", "kind_of_order_is_decided_in_this_method": false}, "notes_on_the_results": {"notes": ["Another cut of this face gives 1.19 J/m², as the mean of its two sides."]}, "run_times": {"this_property": ["The learned potential PET-OMat, first guess at the structure, which DFT may not use (7 atoms): 10 s on 4 vCPUs (Intel Xeon).", "The learned potential PET-OMat, screening and relaxations of candidate slabs, 3 runs (at most 96 atoms): from 37 s (1 face) to 1.9 min (13 faces) on 16 vCPUs, summing to 3.2 min.", "r²SCAN relaxation in a fixed cell, 5 runs (spin-polarised, cell with vacuum): from 24 s (14 atoms, 81 k-points, 5 steps) to 10 min (42 atoms, 27 k-points, 6 steps) on 16 vCPUs, summing to 27 min.", "r²SCAN single point, 10 runs (spin-polarised): from 17 s (14 atoms, 169 k-points, cell with vacuum) to 5.5 min (21 atoms, 78 k-points, cell with vacuum) on 16 vCPUs, summing to 25 min.", "Together these used 15 vCPU-hours.", "These runs were for 5 cuts of its faces together."]}}